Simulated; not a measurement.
{"what": "the Si 2p and N 1s XPS lines at a defect", "defect": "a vacancy of N", "place": "3.4 Å into the amorphous Si₃N₄ from interface 1, the metal face, (0001), of Al₀.₂₅Ga₀.₇₅N under Si₃N₄", "stack": "Si₃N₄ on the polar faces of Al₀.₂₅Ga₀.₇₅N", "series": ["XPS lines: the N vacancy in a stack of Si₃N₄ on the polar faces of Al₀.₂₅Ga₀.₇₅N, by its depth at interface 1, the metal face, (0001), of Al₀.₂₅Ga₀.₇₅N under Si₃N₄"], "model": "The clean cell has 292 atoms and is 11.5 × 11.5 Å in the plane. It repeats 12 Å of Al₀.₂₅Ga₀.₇₅N and 11 Å of amorphous Si₃N₄, with no vacuum. In the plane the Al₀.₂₅Ga₀.₇₅N has r²SCAN's lattice constant of GaN (a = 3.184 Å). About a quarter of each plane's cations are Al, at random, but its band edges are an ordered alloy's. The film is one small network of about 3.0 g/cm³, which stands in for the glass. 10% of its atoms are H, which its band edges and permittivity leave out. Interface 1 has ten Ga–N and three Al–N bonds to the film. Interface 2 has seven N–Si bonds to the film, with three threefold N atoms left unbonded to it. Both faces' bonding was chosen by counting electrons, to fill every bond and to offset the crystal's polarisation. In r²SCAN the highest filled level, which lies mostly on N in the film, is 0.5 eV over the channel's valence edge. The cell has one twofold N atom, five fourfold N atoms and one fivefold Si atom. The cell has the bonds of a model of Si₃N₄ on the polar faces of GaN. That is one of 48 networks that were annealed by switching bonds under a model of springs, with 21 H atoms on chosen sorts of site. The learned potential PET-MAD relaxed the lowest, and r²SCAN chose among eight for a low energy, a clean gap, a small field in the channel and a usual density. The cell was aged until 47 anneals and pushes with PET-MAD proposed nothing that r²SCAN put 0.01 eV lower. r²SCAN then relaxed its atoms and its period. A real interface has many local structures, and this is only one.", "method": "XPS binding energies by ΔSCF in VASP 6.6.1, with plane waves to 420 eV and PAW potentials, in the screened hybrid HSE06, the meta-GGA r²SCAN and the GGA PBEsol, each self-consistent. A binding energy is the total energy with one core electron taken from one atom, less the ground state's, with the atoms held. The valence electrons relax about the hole. The hole is spherical and has no spin, and the other core electrons are frozen, so there are no multiplets, spin–orbit splittings, satellites or widths. The structures were relaxed beforehand in our DFT code's HSE06. The runs have the one k-point (¼, ¼, ¼). The electron leaves the cell, and the hole's periodic images are removed by this study's own solution of Komsa and Pasquarello's model, with the layers' calculated optical permittivities. That leaves a lone hole at its nearest interface, with the thick layer on each side going on for ever, and with any layer of under 8.5 Å between them as it is. No layer has free carriers. The defect has the lowest form that a search found near its site, from starts that were built by rule or proposed by learned potentials. It's named as it was built, and its bonds show what it became. Only a few of the added and near atoms have a hole. Most near ones were picked for a bond to an added atom or for the largest change of their potential in our DFT code, so they aren't typical. Each charge has the spin that a search for lower electronic states found in our DFT code, and keeps it with the hole. Of the charges that stayed at the defect, those given are up to three that HSE06 has lowest as the Fermi level crosses the gap of Al₀.₂₅Ga₀.₇₅N, with the one at its top, and the neutral one of a bare O vacancy. None under −4 was tried, and those over +4 only for some impurities and added protons. The defect's own images are removed by that model too, with static permittivities, and its cell is lined up with the clean stack at the far atoms. The PAW files are Al_GW, Ga_d, H, N and Si_GW. VASP's warning from BRMIX comes once, as a charged cell's run starts from neutral atoms' densities, and is harmless there. Where mixing didn't settle, a run went on by direct minimisation, and any error from FEXCP is that first try's.", "known_errors": "Against measurements, this study's HSE06 values (r²SCAN's at metals) were off on average by 0.32 eV (28.4%) in 55 shifts of atoms at interfaces or defects (with the right sign in 50 of the 51 of 0.3 eV or more), 0.33 eV (12.1%) in 16 shifts between layers (with the right sign in 16 of the 16 of 0.3 eV or more) and 0.42 eV (42% of a typical shift of 1 eV) in 38 lines counted from another element's or from a metal's Fermi level. Our marks are 25% with nine right signs in ten for each of the first two groups, and 0.5 eV for the third. By those, the first misses. Without GeO₂'s values, whose miss led us to change Ge's PAW file, the first group was 0.29 eV (26.6%) off, and the first misses. 49 more measured values have no calculated one. A measured peak's assignment to a bonding is itself often inferred, and some were measured on another shell, as Ga's and Ge's 3d. Of the shifts in the first two groups, Si's 36 were 0.20 eV (10.8%) off. As a test of the frozen core, HSE06's shifts between gas molecules were set against all-electron ΔSCF in PySCF: Si 2p was, on average over 5 shifts, 0.26 eV (12%) too large; N 1s was, on average over 5 shifts, 0.07 eV (2%) off. In r²SCAN, a cell of twice the area moved six shifts in three clean stacks by up to 0.04 eV (4% of a shift of 1 eV), and a 4 × 4 mesh of k-points by up to 0.01. A shift between two layers includes this model's interface dipole. Its error can only be judged from the band offsets, which have the functional's own error too. In our DFT code's HSE06 its barrier for holes from Al₀.₂₅Ga₀.₇₅N into amorphous Si₃N₄, at its (0001) face, is 0.83 eV (19% of the latter layer's calculated gap) under one laboratory's measurement. Over this study's defects the size checks average 0.02, 0.03 and 0.07 eV at charges 0, ±1 and ±2 (about 9, 3 and 6% of the initial-state changes), though far-reaching forms have none. At ±3 and ±4, where few have one, the correction for the defect's images averages 0.4 eV (25%). No higher charge has one, so those are the least sure. ", "notes": ["An unpaired electron splits the lines of the atoms that it lies on, and the values are of the mean.", "No value is given where it wasn't run, as r²SCAN's hole had drawn electrons into an empty level. That is so in HSE06 for Si202 in charge 0.", "No value is given where the hole pulls an empty level under the filled ones, and draws electrons into it, which sudden photoemission need not do. That is so in r²SCAN and PBEsol for Si202 in charge 0."], "conventions": "A shift is positive where the binding energy is higher, and counts from a layer's mean line in the clean stack: Si 2p from that of the amorphous Si₃N₄ and N 1s from that of the Al₀.₂₅Ga₀.₇₅N. A mean line is that of the layer's regular inner atoms, with their mean initial state and the mean screening of up to three of them. A shift's initial-state part is that of the core's Kohn–Sham level in the ground state, and its final-state part is the rest, which comes from how the hole is screened. Each binding energy is calculated as a difference from the same line in a gas, and put on an absolute scale by the measured Si 2p at 107.3 eV in SiH₄ (as given in Ozaki, arXiv:1607.05544, 2016) and N 1s at 405.56 eV in NH₃ (as given in Huang, J. Chem. Theory Comput., 20, 7990, 2024). A shift uses no measured value. The valence edge of Al₀.₂₅Ga₀.₇₅N is its bulk's, at the layer's middle in the clean stack, in each functional's own bands, and a crystal's includes spin–orbit coupling. Its distance from this cell's last filled level is our DFT code's, with r²SCAN's for PBEsol. A measurement from the Fermi level is higher by that level's height over the edge. An IAO charge is an atom's charge in our DFT code's intrinsic atomic orbitals, in HSE06, without the hole. Atoms keep their numbers in the clean stack. A depth counts from the plane that divides two layers, which an interface's own atoms can lie on either side of. Interface 1 is the metal face, (0001), of Al₀.₂₅Ga₀.₇₅N under Si₃N₄. Interface 2 is the N face, (000-1), of Al₀.₂₅Ga₀.₇₅N under Si₃N₄. Added atoms follow the last. A change is an atom's binding energy with the defect, less its own in the clean stack. Places in Å count from the defect's centre, with z across the layers. A size check is what a cell of twice the area, relaxed again, would add to a line's initial-state part, going by the potential at that atom in our DFT code's HSE06. The values don't include it.", "mean_lines_of_the_clean_stack": [{"line": "N 1s", "layer": "Al₀.₂₅Ga₀.₇₅N", "inner_atoms": 45, "of_which_a_hole_counts_in_the_mean": 1, "shift_eV": "the zero", "N 1s binding energy from the valence edge of Al₀.₂₅Ga₀.₇₅N, eV": {"HSE06": 395.01, "r²SCAN": 395.48, "PBEsol": 395.91}, "standard_deviation_of_their_initial_state_shifts_in_PBEsol_eV": 0.23, "slope_of_the_layer's_initial_state_shifts_along_z_in_PBEsol_eV_per_nm": -0.14, "part of the line that is screening by the other layers, in the continuum model, eV": 0.01}, {"line": "Si 2p", "layer": "amorphous Si₃N₄", "inner_atoms": 28, "of_which_a_hole_counts_in_the_mean": 3, "shift_eV": "the zero", "Si 2p binding energy from the valence edge of Al₀.₂₅Ga₀.₇₅N, eV": {"HSE06": 99.85, "r²SCAN": 100.35, "PBEsol": 100.45}, "standard_deviation_of_their_initial_state_shifts_in_PBEsol_eV": 0.46, "slope_of_the_layer's_initial_state_shifts_along_z_in_PBEsol_eV_per_nm": 0.28, "part of the line that is screening by the other layers, in the continuum model, eV": -0.02}, {"line": "N 1s", "layer": "amorphous Si₃N₄", "inner_atoms": 38, "of_which_a_hole_counts_in_the_mean": 3, "shift_eV": {"HSE06": 0.16, "r²SCAN": 0.19, "PBEsol": 0.14}, "N 1s binding energy from the valence edge of Al₀.₂₅Ga₀.₇₅N, eV": {"HSE06": 395.16, "r²SCAN": 395.67, "PBEsol": 396.05}, "standard_deviation_of_their_initial_state_shifts_in_PBEsol_eV": 0.32, "slope_of_the_layer's_initial_state_shifts_along_z_in_PBEsol_eV_per_nm": 0.28, "part of the line that is screening by the other layers, in the continuum model, eV": -0.02}], "the_same_atoms_in_the_clean_stack": [{"atom": "Si202", "place": "3.9 Å into the amorphous Si₃N₄ from interface 1", "bonds_angstrom": {"N262": 1.708, "N284": 1.725, "N289": 1.726, "N247": 1.726}, "iao_charge": 1.49, "Si 2p shift, eV": {"HSE06": -0.22, "r²SCAN": -0.2, "PBEsol": -0.18}, "parts_of_PBEsol's_shift_eV": {"initial_state": -0.25, "final_state": 0.07}}, {"atom": "N169", "place": "3.3 Å into the amorphous Si₃N₄ from interface 1", "bonds_angstrom": {"H170": 1.01, "Si208": 1.686, "Si199": 1.707}, "bond_angles_degrees": [110, 112, 118], "iao_charge": -1.04, "N 1s shift, eV": {"HSE06": 0.27, "r²SCAN": 0.34, "PBEsol": 0.2}, "parts_of_PBEsol's_shift_eV": {"initial_state": -0.84, "final_state": 1.04}}, {"atom": "N255", "place": "5.4 Å into the amorphous Si₃N₄ from interface 1", "bonds_angstrom": {"Si197": 1.649, "Si207": 1.752, "Si225": 1.762}, "bond_angles_degrees": [105, 120, 135], "iao_charge": -1.11, "N 1s shift, eV": {"HSE06": 0.4, "r²SCAN": 0.44, "PBEsol": 0.38}, "parts_of_PBEsol's_shift_eV": {"initial_state": -0.38, "final_state": 0.76}}], "with_the_defect": [{"charge": "+1", "net_spin_moment_mu_B": 0, "place": "3.4 Å into the amorphous Si₃N₄ from interface 1", "new_bonds_angstrom": {"N133–Si198": 2.06, "Si202–Si225": 2.63}, "atoms_with_a_hole": [{"atom": "Si202", "which": "1.6 Å from the defect's centre", "place": "4.0 Å into the amorphous Si₃N₄ from interface 1", "bonds_angstrom": {"N247": 1.733, "N289": 1.748, "N284": 1.763, "Si225": 2.625}, "iao_charge": 1.11, "Si 2p shift, eV": {"HSE06": -0.02, "r²SCAN": -0.09, "PBEsol": -0.03}, "parts_of_PBEsol's_shift_eV": {"initial_state": 0.37, "final_state": -0.4}, "change_eV": {"HSE06": 0.19, "r²SCAN": 0.11, "PBEsol": 0.15}, "parts_of_PBEsol's_change_eV": {"initial_state": 0.62, "final_state": -0.47}, "size_check_eV": 0.06}, {"atom": "N169", "which": "3.6 Å from the defect's centre", "place": "3.2 Å into the amorphous Si₃N₄ from interface 1", "bonds_angstrom": {"H170": 1.011, "Si208": 1.682, "Si199": 1.718}, "bond_angles_degrees": [110, 111, 119], "iao_charge": -1.04, "N 1s shift, eV": {"HSE06": 0.57, "r²SCAN": 0.63, "PBEsol": 0.47}, "parts_of_PBEsol's_shift_eV": {"initial_state": -0.55, "final_state": 1.02}, "change_eV": {"HSE06": 0.31, "r²SCAN": 0.29, "PBEsol": 0.27}, "parts_of_PBEsol's_change_eV": {"initial_state": 0.29, "final_state": -0.02}, "size_check_eV": 0.06}, {"atom": "N255", "which": "3.0 Å from the defect's centre", "place": "5.5 Å into the amorphous Si₃N₄ from interface 1", "bonds_angstrom": {"Si197": 1.647, "Si207": 1.75, "Si225": 1.762}, "bond_angles_degrees": [106, 120, 134], "iao_charge": -1.11, "N 1s shift, eV": {"HSE06": 0.47, "r²SCAN": 0.51, "PBEsol": 0.44}, "parts_of_PBEsol's_shift_eV": {"initial_state": -0.23, "final_state": 0.67}, "change_eV": {"HSE06": 0.07, "r²SCAN": 0.06, "PBEsol": 0.06}, "parts_of_PBEsol's_change_eV": {"initial_state": 0.15, "final_state": -0.09}, "size_check_eV": 0.06}], "near_atoms_angstrom": {"Si202": [-1.24, 0.73, 0.61], "Si225": [1.19, -0.15, 1.04], "Si198": [-0.12, -0.6, -2.5], "N284": [-2.63, -0.21, 0.06], "N253": [1.46, -0.07, -2.25], "N275": [2.51, -1.0, 0.15], "N287": [0.87, -1.37, 2.21], "N238": [-1.49, 0.39, -2.31], "H170": [0.56, -2.76, 0.44], "N247": [-1.37, 0.94, 2.32], "N289": [-1.77, 2.31, 0.08], "N255": [1.84, 1.1, 2.1], "H166": [-1.7, -1.78, 2.02], "N243": [-0.44, -2.24, -2.38], "Si211": [2.75, -1.01, -1.59], "Si200": [-2.94, -0.27, -1.64], "H156": [0.9, 3.11, -1.36], "N169": [0.72, -3.55, -0.16]}, "PBEsol's initial-state changes of the near atoms' lines, with no hole, eV": {"Si202 2p": 0.62, "Si225 2p": 0.47, "Si198 2p": 0.72, "N284 1s": 0.53, "N253 1s": 0.67, "N275 1s": 0.42, "N287 1s": 0.32, "N238 1s": 0.51, "N247 1s": 0.19, "N289 1s": 0.39, "N255 1s": 0.15, "N243 1s": 0.48, "Si211 2p": 0.39, "Si200 2p": 0.36}}, {"charge": "0", "net_spin_moment_mu_B": 1, "hirshfeld_spins_in_dft's_HSE06": {"Si202": 0.48}, "place": "3.4 Å into the amorphous Si₃N₄ from interface 1", "new_bonds_angstrom": {"N169–Si225": 1.91, "Si198–Si225": 2.38, "Si223–N250": 2.12, "Si233–N255": 1.69}, "broken_bonds_angstrom": {"Si225–N255": 3.68, "Si233–N279": 2.98}, "atoms_with_a_hole": [{"atom": "Si202", "which": "1.8 Å from the defect's centre", "place": "3.9 Å into the amorphous Si₃N₄ from interface 1", "bonds_angstrom": {"N289": 1.715, "N247": 1.728, "N284": 1.747}, "bond_angles_degrees": [102, 102, 111], "iao_charge": 1.09, "size_check_eV": -0.05}, {"atom": "N169", "which": "3.4 Å from the defect's centre", "place": "3.2 Å into the amorphous Si₃N₄ from interface 1", "bonds_angstrom": {"H170": 1.022, "Si208": 1.791, "Si199": 1.827, "Si225": 1.905}, "iao_charge": -0.93, "N 1s shift, eV": {"HSE06": 2.46, "r²SCAN": 2.49, "PBEsol": 2.25}, "parts_of_PBEsol's_shift_eV": {"initial_state": 1.41, "final_state": 0.84}, "change_eV": {"HSE06": 2.19, "r²SCAN": 2.14, "PBEsol": 2.05}, "parts_of_PBEsol's_change_eV": {"initial_state": 2.25, "final_state": -0.2}, "size_check_eV": -0.03}, {"atom": "N255", "which": "3.4 Å from the defect's centre", "place": "5.6 Å into the amorphous Si₃N₄ from interface 2", "bonds_angstrom": {"Si197": 1.61, "Si233": 1.694, "Si207": 1.727}, "bond_angles_degrees": [92, 116, 147], "iao_charge": -1.16, "N 1s shift, eV": {"HSE06": -0.17, "r²SCAN": -0.11, "PBEsol": -0.16}, "parts_of_PBEsol's_shift_eV": {"initial_state": -1.1, "final_state": 0.94}, "change_eV": {"HSE06": -0.58, "r²SCAN": -0.56, "PBEsol": -0.54}, "parts_of_PBEsol's_change_eV": {"initial_state": -0.72, "final_state": 0.18}, "size_check_eV": -0.03}], "near_atoms_angstrom": {"Si202": [-1.43, 0.83, 0.57], "Si225": [0.9, -1.48, 0.29], "Si198": [-0.07, -0.66, -1.72], "N287": [0.75, -1.23, 1.96], "N238": [-1.44, 0.33, -2.2], "N253": [1.5, -0.13, -2.22], "N284": [-2.76, -0.18, 0.07], "N247": [-1.39, 1.0, 2.29], "N275": [2.6, -1.33, 0.02], "N289": [-1.96, 2.38, 0.07], "H166": [-1.72, -1.82, 2.04], "N243": [-0.42, -2.24, -2.38], "Si200": [-2.98, -0.26, -1.64], "N169": [0.76, -3.32, -0.17], "N255": [2.03, 1.26, 2.47], "H156": [0.83, 3.07, -1.31], "Si211": [2.84, -1.08, -1.68]}, "PBEsol's initial-state changes of the near atoms' lines, with no hole, eV": {"Si202 2p": -0.05, "Si225 2p": 0.06, "Si198 2p": 0.14, "N287 1s": 0.54, "N238 1s": 0.4, "N253 1s": 0.38, "N284 1s": 0.25, "N247 1s": 0.06, "N275 1s": 0.01, "N289 1s": 0.03, "N243 1s": 0.22, "Si200 2p": 0.18, "N169 1s": 2.25, "N255 1s": -0.72, "Si211 2p": 0.16}}, {"charge": "−1", "net_spin_moment_mu_B": 0, "place": "3.4 Å into the amorphous Si₃N₄ from interface 1", "new_bonds_angstrom": {"N169–Si225": 1.9, "Si198–Si225": 2.32, "Si223–N250": 2.15, "Si233–N255": 1.69}, "broken_bonds_angstrom": {"Si225–N255": 3.7, "Si233–N279": 2.99}, "atoms_with_a_hole": [{"atom": "Si202", "which": "1.6 Å from the defect's centre", "place": "3.8 Å into the amorphous Si₃N₄ from interface 1", "bonds_angstrom": {"N289": 1.762, "N247": 1.806, "N284": 1.818}, "bond_angles_degrees": [96, 97, 104], "iao_charge": 0.77, "Si 2p shift, eV": {"HSE06": -2.23, "r²SCAN": -2.21, "PBEsol": -2.0}, "parts_of_PBEsol's_shift_eV": {"initial_state": -1.56, "final_state": -0.44}, "change_eV": {"HSE06": -2.01, "r²SCAN": -2.02, "PBEsol": -1.82}, "parts_of_PBEsol's_change_eV": {"initial_state": -1.31, "final_state": -0.51}, "size_check_eV": -0.1}, {"atom": "N169", "which": "3.5 Å from the defect's centre", "place": "3.2 Å into the amorphous Si₃N₄ from interface 1", "bonds_angstrom": {"H170": 1.021, "Si208": 1.79, "Si199": 1.801, "Si225": 1.901}, "iao_charge": -0.94, "N 1s shift, eV": {"HSE06": 1.96, "r²SCAN": 2.0, "PBEsol": 1.8}, "parts_of_PBEsol's_shift_eV": {"initial_state": 0.94, "final_state": 0.86}, "change_eV": {"HSE06": 1.69, "r²SCAN": 1.66, "PBEsol": 1.6}, "parts_of_PBEsol's_change_eV": {"initial_state": 1.78, "final_state": -0.18}, "size_check_eV": -0.07}, {"atom": "N255", "which": "3.4 Å from the defect's centre", "place": "5.6 Å into the amorphous Si₃N₄ from interface 2", "bonds_angstrom": {"Si197": 1.61, "Si233": 1.693, "Si207": 1.723}, "bond_angles_degrees": [92, 116, 147], "iao_charge": -1.16, "N 1s shift, eV": {"HSE06": -0.49, "r²SCAN": -0.42, "PBEsol": -0.44}, "parts_of_PBEsol's_shift_eV": {"initial_state": -1.39, "final_state": 0.95}, "change_eV": {"HSE06": -0.89, "r²SCAN": -0.86, "PBEsol": -0.83}, "parts_of_PBEsol's_change_eV": {"initial_state": -1.01, "final_state": 0.18}, "size_check_eV": -0.04}], "near_atoms_angstrom": {"Si202": [-1.27, 0.81, 0.47], "Si198": [-0.09, -0.58, -1.55], "Si225": [0.93, -1.53, 0.29], "N287": [0.77, -1.26, 1.96], "N253": [1.5, -0.09, -2.18], "N238": [-1.47, 0.33, -2.25], "N284": [-2.75, -0.16, 0.05], "N247": [-1.38, 1.0, 2.27], "N275": [2.63, -1.36, 0.04], "N289": [-1.96, 2.38, 0.06], "N243": [-0.43, -2.19, -2.32], "H166": [-1.71, -1.83, 2.03], "Si200": [-2.98, -0.24, -1.64], "Si211": [2.82, -1.07, -1.65], "H156": [0.82, 3.07, -1.32], "N255": [2.06, 1.24, 2.47], "N169": [0.79, -3.38, -0.14]}, "PBEsol's initial-state changes of the near atoms' lines, with no hole, eV": {"Si202 2p": -1.31, "Si198 2p": -0.37, "Si225 2p": -0.78, "N287 1s": 0.13, "N253 1s": -0.08, "N238 1s": -0.35, "N284 1s": -0.5, "N247 1s": -0.6, "N275 1s": -0.45, "N289 1s": -0.64, "N243 1s": -0.28, "Si200 2p": -0.43, "Si211 2p": -0.23, "N255 1s": -1.01, "N169 1s": 1.78}}], "agreement_of_the_functionals_on_the_changes": {"margin": 0.1, "all methods": {"on_each_atom's_sign": {"agree": 7, "disagree": 0, "too_close_to_tell": 1}, "on_each_pair's_order": {"agree": 27, "disagree": 0, "too_close_to_tell": 1}}, "r²SCAN against HSE06": {"on_each_atom's_sign": {"agree": 7, "disagree": 0, "too_close_to_tell": 1}, "on_each_pair's_order": {"agree": 27, "disagree": 0, "too_close_to_tell": 1}, "mean_difference": -0.0188, "mean_absolute_difference_as_percent_of_the_mean_size": 3.2, "mean_absolute_difference_in_changes_between_atoms_as_percent_of_their_mean_size": 2.6}, "PBEsol against HSE06": {"on_each_atom's_sign": {"agree": 7, "disagree": 0, "too_close_to_tell": 1}, "on_each_pair's_order": {"agree": 27, "disagree": 0, "too_close_to_tell": 1}, "mean_difference": -0.00375, "mean_absolute_difference_as_percent_of_the_mean_size": 7.7, "mean_absolute_difference_in_changes_between_atoms_as_percent_of_their_mean_size": 7.4}}, "median minutes for one hole on 32 CPUs, with each functional starting from the last one's orbitals": {"PBEsol": 5.0, "r²SCAN": 6.0, "HSE06": 46.5}, "run_times": ["single points of the ground state in VASP, in PBEsol, then r²SCAN, then HSE06, 4 runs (291 to 292 atoms): 3,664 to 8,386 s each on 32 vCPUs (AMD EPYC).", "single points with a core hole in VASP, in PBEsol, then r²SCAN, then HSE06, 18 runs (291 to 292 atoms): 2,336 to 6,666 s each on 32 vCPUs (AMD EPYC, Intel Xeon).", "single points with a core hole in VASP, in PBEsol, then r²SCAN, 2 runs (291 atoms): 590 to 1,622 s each on 32 vCPUs (AMD EPYC, Intel Xeon)."]}